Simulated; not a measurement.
{"formula": "Ag3Al", "space_group": "I4/mmm", "property": "Bader charges", "method": {"name": "r²SCAN, with Bader's analysis of the density", "program": "our DFT code", "known_error": "In our tests on over 100 crystals, our DFT code's and VASP's mean charges of an element differed by 0.01 e in the median, and by about 0.3 e at most, in perchlorates, where our DFT code's match a calculation with all the electrons."}, "notes": ["A Bader charge is not an oxidation state: in a salt it's usually smaller, and in an alloy it also counts how the atoms share the space.", "Our own script averages the atoms' charges, and gives any maximum of the density on a bond between two like atoms of a non-metal or metalloid to those atoms.", "Electrons between the atoms, as in an electride, count as an atom's unless the density has a maximum there."], "structure": {"cell": {"a": 4.033, "c": 8.182}, "sites": [["Ag", "2a", 0, 0, 0], ["Ag", "4d", 0, 0.5, 0.25], ["Al", "2b", 0, 0, 0.5]], "relaxed_in": "r²SCAN", "starting_structure": "a calculated one from the Alexandria database"}, "values": {"mean_charges_e": {"Ag": -0.34, "Al": 1.03}, "mean_basin_volumes_Å3": {"Ag": 18.2, "Al": 11.9}}, "ground_state": {"method": "r²SCAN", "program": "our DFT code", "energy_above_hull_meV_per_atom": 36, "magnetic_order": "none"}, "notes_on_the_results": {"notes": ["The remaining notes are on the crystal's structure and ground state.", "The crystal lies 36 meV per atom above another structure of this formula, one from the Materials Project in space group R3."]}, "run_times": {"this_property": ["Our DFT code, r²SCAN single point with Bader charges (4 atoms, 3,200 k-points): 28 s on 4 vCPUs (Intel Xeon)."]}}